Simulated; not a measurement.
{"formula": "HfFeIrSn", "space_group": "F-43m", "property": "altermagnetism and spin splitting", "method": {"name": "r²SCAN", "program": "dft", "known_error": "Its classing of a given order agreed with a second analysis for all 137 antiferromagnets in our tests, so it is as sure as the calculated order and structure."}, "notes": ["The values leave out spin–orbit coupling.", "The remaining notes are on the crystal's structure and ground state.", "r²SCAN puts the magnetic metals Cr, Fe and Co too low in energy beside many of their compounds, so one that has been made can seem unstable, most of all where that element is among its competing phases.", "r²SCAN can give a metal moments that are too large, or that the real one lacks, and can choose the wrong order."], "caution": "The crystal's structure or ground state is in some doubt; see the notes after the results.", "values": {"is_altermagnet": false, "largest_spin_moment_within_a_sphere_μB": 2.18}, "structure": {"cell": {"a": 6.401}, "sites": [["Hf", "4a", 0, 0, 0], ["Fe", "4c", 0.25, 0.25, 0.25], ["Ir", "4d", 0.75, 0.75, 0.75], ["Sn", "4b", 0.5, 0.5, 0.5]], "relaxed_in": "r²SCAN", "starting_structure": "a calculated one from the Open Quantum Materials Database"}, "ground_state": {"method": "r²SCAN", "program": "dft", "energy_above_hull_meV_per_atom": 135, "magnetic_order": "antiferromagnetic"}, "notes_on_the_results": {"notes": ["In the calculated order, spins are opposed in 2/3 of the Fe–Fe pairs at 4.53 Å and in none at 6.40 Å. The real crystal's pattern can be another.", "It isn't an altermagnet, since a translation takes one spin's atoms to the other's, which makes the two spins' bands the same at every k-point. None of the orders that were searched is one.", "The remaining notes are on the crystal's structure and ground state.", "In its magnetic order, a distortion strains the crystal by up to 0.5%, which is averaged out in the structure that is given."]}}